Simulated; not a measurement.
{"formula": "Ca2HfTiO6", "space_group": "P2_1/c", "property": "Seebeck coefficient against doping and temperature", "of": {"carriers": "electrons"}, "method": {"name": "Boltzmann equation at a constant relaxation time, on r²SCAN's bands with spin–orbit coupling", "program": "The DFT code and BoltzTraP2 26.3.1", "known_error": "In our only tests with gaps over 1 eV in r²SCAN, on three oxides and TiCoSb, whose gaps reach 2.2 eV, it fell short of all 14 measured coefficients, typically by a third."}, "notes": ["BoltzTraP2 interpolated the bands from 186 k-points that symmetry leaves distinct, and misses further points near the edges by about 3 meV.", "Each mass is that of one parabolic band with as many electrons and the same conductivity or Seebeck coefficient.", "The values without an axis are for grains of all orientations side by side. In so low a symmetry the axes are the conductivity's principal ones, which are found anew at each doping and temperature.", "While one sign of carrier conducts, the coefficient depends on how the relaxation time changes with energy, and not on its length. The second set of values has scattering in proportion to the density of states, which in doped crystals missed measurements by more, nearly always falling short, and sometimes had the wrong sign.", "Doping only moves the Fermi level in the static crystal's bands, which is crude at 10²¹ per cm³. Phonon drag and polarons are left out, and whether the crystal can be so doped or so heated isn't calculated.", "The remaining notes are on the crystal's structure and ground state.", "In a wide-gap oxide of Ti, V, Nb, Ta, Mo or W, the gap in r²SCAN is typically 0 to 15% below the measured edge of absorption, by our tests."], "caution": "Some of these results are doubtful; see the notes after them.", "values": {"net_doping_per_cm3": [1e+18, 1e+19, 1e+20, 1e+21], "seebeck_coefficient_microvolt_per_K": {"300 K": [-607, -413, -248, -118], "600 K": [-752, -554, -359, -177], "900 K": [-800, -602, -404, -210]}, "seebeck_coefficient_with_scattering_by_density_of_states_microvolt_per_K": {"300 K": [-460, -267, -105, -69], "600 K": [-622, -425, -240, -116], "900 K": [-711, -513, -319, -154]}, "seebeck_coefficient_by_axis_microvolt_per_K": {"best conducting": {"300 K": [-605, -411, -250, -113], "600 K": [-755, -557, -363, -180], "900 K": [-804, -606, -408, -214]}, "second": {"300 K": [-612, -418, -248, -123], "600 K": [-749, -551, -356, -172], "900 K": [-796, -597, -400, -206]}, "third": {"300 K": [-603, -409, -245, -119], "600 K": [-751, -553, -358, -177], "900 K": [-800, -602, -404, -211]}}, "conductivity_over_relaxation_time_1e18_per_ohm_m_s": {"300 K": [0.021, 0.21, 2.1, 20], "600 K": [0.019, 0.19, 1.9, 18], "900 K": [0.018, 0.18, 1.7, 17]}, "conductivity_over_relaxation_time_by_axis_1e18_per_ohm_m_s": {"best conducting": {"300 K": [0.022, 0.22, 2.2, 21], "600 K": [0.02, 0.2, 2.0, 20], "900 K": [0.019, 0.19, 1.9, 18]}, "second": {"300 K": [0.022, 0.22, 2.1, 21], "600 K": [0.02, 0.2, 2.0, 19], "900 K": [0.018, 0.18, 1.8, 17]}, "third": {"300 K": [0.02, 0.19, 1.9, 17], "600 K": [0.017, 0.17, 1.7, 17], "900 K": [0.016, 0.16, 1.6, 15]}}, "fermi_level_above_the_conduction_band_bottom_eV": {"300 K": [-0.1, -0.04, 0.03, 0.13], "600 K": [-0.28, -0.16, -0.04, 0.1], "900 K": [-0.5, -0.32, -0.14, 0.06]}, "conductivity_mass_in_electron_masses": {"300 K": [1.3, 1.3, 1.4, 1.4], "600 K": [1.5, 1.5, 1.5, 1.5], "900 K": [1.6, 1.6, 1.6, 1.7]}, "seebeck_mass_in_electron_masses": {"300 K": [2.4, 2.5, 3.1, 4.4], "600 K": [3.7, 3.7, 3.8, 3.9], "900 K": [3.6, 3.6, 3.6, 3.5]}, "highest_power_factor_over_relaxation_time_1e10_W_per_m_K2_s": {"300 K": 28, "600 K": 58, "900 K": 74}, "doping_at_that_power_factor_per_cm3": {"300 K": 9e+20, "600 K": 1e+21, "900 K": 1e+21}, "seebeck_coefficient_at_that_power_factor_microvolt_per_K": {"300 K": -128, "600 K": -177, "900 K": -210}, "gap_of_these_bands_eV": 3.44}, "structure": {"cell": {"a": 5.458, "b": 5.6, "c": 9.501, "beta": 124.85}, "sites": [["Ca", "4e", 0.2618, 0.0479, 0.7501], ["Hf", "2a", 0, 0, 0], ["Ti", "2d", 0.5, 0, 0.5], ["O", "4e", 0.1656, 0.0288, 0.2572], ["O", "4e", 0.2587, 0.6991, 0.0477], ["O", "4e", 0.3524, 0.2117, 0.0489]], "relaxed_in": "r²SCAN", "starting_structure": "a calculated one from the Alexandria database"}, "ground_state": {"method": "r²SCAN", "program": "dft", "energy_above_hull_meV_per_atom": 12, "magnetic_order": "none"}, "notes_on_the_results": {"notes": ["The bands have a gap of 3.44 eV, against a gap of 3.46 eV without spin–orbit coupling.", "Within 0.3 eV of their bottom, the conduction bands have minima at Γ (one valley), at Γ (one valley, 0.05 eV higher), at the zone-boundary point k = (0.5, 0.5, −0.5) (one valley, 0.12 eV higher), at Γ (one valley, 0.13 eV higher) and further off at other points. Here k is in the reciprocal axes of the conventional cell. Valleys with a barrier of under 15 meV between them count as one.", "The highest power factor is sought among the dopings of 10¹⁷ to 10²¹ per cm³ that give the coefficient the carriers' own sign, and leave the Fermi level within 0.5 eV of the gap. At 600 and 900 K it is still rising at one of those limits."]}, "run_times": {"this_property": ["r²SCAN+SOC single point with band energies, 3 runs (20 atoms, 36 k-points): from 11 s (bands at 7 k-points) to 76 s (bands at 150 k-points) on 16 vCPUs (AMD EPYC), summing to 1.9 min.", "BoltzTraP2, band interpolation and Boltzmann transport (20 atoms, 21 bands, 186 irreducible k-points): 8 s on 4 vCPUs (Intel Xeon).", "BoltzTraP2, band interpolation and search for valleys (20 atoms, 21 bands, 186 irreducible k-points): 4 s on 4 vCPUs (Intel Xeon).", "Together these used 31 vCPU-minutes."]}}